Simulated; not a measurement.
{"formula": "MoSi2O6", "space_group": "C2/c", "property": "Bader charges", "method": {"name": "r²SCAN+U (U = 2.7 eV on Mo), with Bader's analysis of the density", "program": "our DFT code", "known_error": "In our tests on over 100 crystals, our DFT code's and VASP's mean charges of an element differed by 0.01 e in the median, and by about 0.3 e at most, in perchlorates, where our DFT code's match a calculation with all the electrons."}, "notes": ["Sites are numbered by element in the order of the structure's list, and are given only where an element's atoms differ by 0.05 e or more.", "A Bader charge is not an oxidation state: in a salt it's usually smaller, and in an alloy it also counts how the atoms share the space.", "Our own script averages the atoms' charges, and gives any maximum of the density on a bond between two like atoms of a non-metal or metalloid to those atoms.", "The remaining notes are on the crystal's structure and ground state.", "The gap in r²SCAN+U may be too narrow, but a U on Mo or W can also open a gap in a crystal that is really a metal.", "r²SCAN+U can choose the wrong magnetic order, or give one to a crystal that really has none."], "caution": "The crystal's structure or ground state is in some doubt; see the notes after the results.", "structure": {"cell": {"a": 9.721, "b": 9.066, "c": 5.367, "beta": 110.74}, "sites": [["Mo", "4e", 0, 0.107, 0.25], ["Si", "8f", 0.1939, 0.4188, 0.2473], ["O", "8f", 0.1233, 0.0643, 0.6337], ["O", "8f", 0.1399, 0.2508, 0.2092], ["O", "8f", 0.1386, 0.498, 0.4642]], "relaxed_in": "r²SCAN+U (U = 2.7 eV on Mo)", "starting_structure": "a calculated one from the Alexandria database"}, "values": {"mean_charges_e": {"Mo": 2.45, "Si": 3.35, "O": -1.52}, "charges_of_unlike_sites_e": {"O1": -1.44, "O2": -1.45, "O3": -1.68}, "mean_basin_volumes_Å3": {"Mo": 10.8, "Si": 2.7, "O": 15.5}}, "ground_state": {"method": "r²SCAN+U", "program": "our DFT code", "energy_above_hull_meV_per_atom": 85, "magnetic_order": "ferromagnetic", "kind_of_order_is_decided_in_this_method": false}, "notes_on_the_results": {"notes": ["The remaining notes are on the crystal's structure and ground state.", "Started from a learned potential's guess instead, DFT relaxes the crystal into another form, with space group C2/c and 11.98 Å³ per atom, which is 5 meV per atom lower.", "Another structure of this formula, one from the Materials Project in space group C2/c too but with its atoms arranged differently, lies 5 meV per atom below the crystal.", "A U works against bonds between atoms of Mo or W, and favours moments in their place: in our tests with r²SCAN, it removed the pairs of MoO₂'s measured structure, and took the real La₂Mo₂O₇ from 9 to 67 meV per atom above the hull. Here such atoms have moments and lie near enough to bond, so those moments, the structure and any gap may be false, and the crystal may seem more stable than it is."]}, "run_times": {"this_property": ["Our DFT code, r²SCAN+U single point with Bader charges (18 atoms, 192 k-points, spin-polarised): 30 s on 16 vCPUs (Intel Xeon)."]}}